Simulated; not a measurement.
{"formula": "CoIrPd", "space_group": "Pmmn", "property": "orbital make-up of the electronic states", "method": {"name": "r²SCAN, with Löwdin's projections of the states", "program": "our DFT code", "known_error": "In our tests on 61 crystals, our DFT code and VASP agreed within 0.05 eV on a centre and 1 point on a share nine times in ten, but another choice of orbitals often changes a share by 10 to 60% of itself, and typically moves a centre by 0.1 eV, or by 0.3 for an early metal's d and 0.7 for a metal's p."}, "notes": ["Our DFT code projects the states on free atoms' orbitals, made orthogonal by Löwdin's method, and our own script averages over energy, so counts and shares are approximate.", "A shell's centre is the mean energy of the middle 80% of its filled states, over all its element's atoms, and its marks are the means around their 10% and 90% points. Its count includes its share of the bonds, so a formally empty shell has one too.", "Energies are from the Fermi level, and states are counted down to −12 eV. A shell may have gaps between its marks, so its centre is a mean and needn't be a level. Weight in a distant band can pull a mark far out, and the centre too.", "Densities of states are of both spins, and are converged to about 5%, except beside narrow peaks and in dips. Those at the Fermi level are averaged over about 0.1 eV, so beside a steep edge they take in its tail.", "The rest of the states lies in shells that aren't named, such as most elements' outer s, or in no orbital, as between the atoms. Most metals' empty p shells aren't projected on, so their neighbours' counts and shares take in part of that weight.", "These states are calculated without spin–orbit coupling, which would split Ir 5d.", "The remaining notes are on the crystal's structure and ground state.", "r²SCAN puts the magnetic metals Cr, Fe and Co too low in energy beside many of their compounds, so one that has been made can seem unstable, most of all where that element is among its competing phases.", "r²SCAN can give a metal moments that are too large, or that the real one lacks, and can choose the wrong order."], "values": {"filled_shells": {"Co 3d": {"electrons_per_atom": 7.6, "centre_eV": -2.6, "lower_mark_eV": -4.9, "upper_mark_eV": -0.6}, "Ir 5d": {"electrons_per_atom": 7.9, "centre_eV": -3.82, "lower_mark_eV": -6.5, "upper_mark_eV": -0.8}, "Pd 4d": {"electrons_per_atom": 9.3, "centre_eV": -3.16, "lower_mark_eV": -5.2, "upper_mark_eV": -1.0}}, "states_at_the_fermi_level_per_eV_per_atom": 0.91, "mean_states_per_eV_per_atom_in_ranges_from_the_fermi_level": {"−1.5 to 0 eV": 1.27, "−0.3 to 0 eV": 1.02, "0 to 0.3 eV": 1.0, "0 to 1.5 eV": 0.92}, "shares_at_the_fermi_level_percent": {"Co 3d": 37, "Ir 5d": 36, "Pd 4d": 19, "the rest": 8}, "states_at_the_fermi_level_per_eV_per_atom_of_its_element": {"Co 3d": 1.02, "Ir 5d": 0.97, "Pd 4d": 0.53}}, "structure": {"origin_choice": 2, "cell": {"a": 2.681, "b": 3.739, "c": 8.082}, "sites": [["Co", "2a", 0.25, 0.25, 0.2436], ["Ir", "2a", 0.25, 0.25, 0.9204], ["Pd", "2a", 0.25, 0.25, 0.5907]], "relaxed_in": "r²SCAN", "starting_structure": "a calculated one from the Alexandria database"}, "ground_state": {"method": "r²SCAN", "program": "our DFT code", "energy_above_hull_meV_per_atom": 85, "magnetic_order": "ferromagnetic"}, "notes_on_the_results": {"notes": ["Within 1.5 eV of the Fermi level the density of states, per eV and atom and averaged over about 0.1 eV, is highest (1.66) at −1.00 eV. Within 1.5 eV of the Fermi level it is lowest (0.49) at the upper end of that range."]}, "run_times": {"this_property": ["Our DFT code, r²SCAN single point with density of states (6 atoms, 650 k-points, 3,456-point k-mesh for the density of states, spin-polarised): 41 s on 16 vCPUs (AMD EPYC)."]}}